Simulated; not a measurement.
{"property": "XPS core-level shifts at a defect", "host": "zinc-blende GaAs", "formula": "GaAs", "space_group": "F-43m", "defect": "Be on a site of Ga next to an interstitial H", "symbol": "Be_Ga–H_i(0)", "charge": 0, "series": ["Core-level shifts of Be in zinc-blende GaAs", "Core-level shifts of the host's atoms around a guest on a site of Ga next to an interstitial H in zinc-blende GaAs"], "method": "Every value is calculated by DFT, and not measured, in the plane-wave PAW program VASP 6.6.1. The cell has 216 sites, on a lattice from r²SCAN in our DFT code, with one mean-value k-point, a cutoff of 410 eV, a finer grid for the density than usual and the PAW files As_GW, Be_GW, Ga_GW and H. The start is the lowest state of this charge in an earlier search of many sites, shapes and spins, in r²SCAN and HSE06. Its relaxation is in the meta-GGA r²SCAN, as a closed shell. That state's bonds, charges and core levels are used to choose at most three atoms, within 5.5 Å of the defect. On that structure, r²SCAN, the screened hybrid HSE06 and the GGA PBEsol give each one's binding energy as the difference of two total energies (ΔSCF), without and with a whole core hole. Its electron leaves the cell, the valence electrons relax, and the atoms and the other core electrons are held. The hole has no spin, and there is no spin–orbit coupling. Such an energy holds a constant of the PAW file, so only its shift is given, from a reference in the same supercell. Our own code aligns each cell with the perfect one by its far atoms' core levels, and takes out the potential of a charged defect's images, as Kumagai and Oba's point charges (Phys. Rev. B 89, 195205) in the crystal's calculated static permittivity. Bader charges are from critic2, with the smooth valence density summed in the whole density's basins, so they can differ from all-electron ones. The warm-ups start from neutral atoms' density, which in a charged cell draws a harmless warning from VASP's mixer (BRMIX).", "definitions": "A positive shift is to a higher binding energy. It's that between two peaks of one sample, with one Fermi level, in the limit of few defects. A defect that moves the Fermi level also moves all the peaks together, which isn't counted. A charged defect's own potential is counted, with no screening by free carriers or by a nearby defect of the other sign. The initial-state part is from the Kohn–Sham core level in the ground state, and the screening part is the rest, which is negative where the electrons screen the hole better than at the reference. The final state is the one that an SCF with a closed shell reached, and there are no satellites, widths or intensities. Few atoms lie beside a dilute defect, so a shift doesn't show that its peak could be seen. A small v is a vacancy.", "lab_check": "This method missed its lab check, whose mark was a mean miss of 25%. On 36 shifts of a host's atom with one or two known bonds changed, r²SCAN's mean miss was 0.63 eV, or 56% of the measured shifts' mean size (59% in HSE06 and 52% in PBEsol). Of the 34 that were measured at 0.3 eV or more, it gave 33 the right sign and 1 almost no shift, but it gave the smaller shift of Si–H in silicon the wrong sign. All are lines of O, C, Si, Ge or As, so no metal's line was checked, and none was measured at a lone defect in a bulk crystal. They are of the same bond at a surface, at an interface or in a film, where its strain, screening and charge differ. Our shift was too large in 13 of the 14 where our defect was charged (mostly O–H), and too small in 15 of the 22 where it was neutral. On 6 shifts between two forms of a guest, mostly in heavily doped or implanted samples, r²SCAN's mean miss was 2.55 eV (89%), with every sign right. Most of that miss is from two shifts in SiO₂ between forms of opposite charge, which it made about 2.5 times too large.", "known_error": "In our tests in r²SCAN, a cell about twice as large moved 35 shifts at 16 charged defects by a mean 0.02 eV (1.5% of their mean size) and at most 0.08, and 12 shifts at 6 neutral ones by a mean 0.04 eV (6%) and at most 0.15, at a deep defect in silicon. A cutoff of 600 eV with harder PAW files for the light elements moved 20 shifts by a mean 0.01 eV (0.7%). Like atoms' core levels in the perfect cells differ by up to 0.04 eV, and mostly by under 0.01, so a shift of under 0.1 eV means little. Searching 61 defects again, with three times the random moves, found a lower state at 7 of their 183 stable charges (4%).", "notes": ["H has no core level.", "With one k-point, atoms that should be alike beside a deep defect in silicon can differ in their places and shifts, and the most shifted of them is the one given. This host's narrow gap probably gives it the same error.", "For Be 1s, r²SCAN's initial-state shifts are rough, and so are its screening parts. The whole shifts aren't affected.", "This PAW file for As freezes the shallow 3d shell that holds the hole, which can put its shifts off, above all beside O or F. "], "lines": [{"line": "Be 1s", "atom": "Be1", "which": "the defect's own Be", "neighbours_in_r²SCAN": "3 As at 2.22 to 2.23 Å", "Bader_charge_in_r²SCAN_e": 1.55, "against": "the line of Be_Ga(-1) in the same crystal", "note": "With the hole in the reference the far atoms feel only part of the charge that they do of a hole in the perfect crystal (69% in PBEsol). So some charge may have fallen towards that hole, or another final state may lie close by, and this shift is less sure.", "shift_eV": {"r²SCAN": 0.66, "HSE06": 0.71, "PBEsol": 0.6}, "agreement_between_methods": "The three methods agree on the sign. They span 0.11 eV, or 17% of their mean size.", "alignment_and_images_included_in_r²SCAN_eV": 0.18, "reference_sites_in_r²SCAN": [{"neighbours": "4 As at 2.29 to 2.30 Å", "Bader_charge_e": 1.54}]}, {"line": "As 3d", "atom": "As3", "which": "an As that is bonded to H, and is on or near a site of its own, 1.5 Å from the nearest part of the defect", "neighbours_in_r²SCAN": "1 H at 1.53 Å and 3 Ga at 2.46 to 2.47 Å", "Bader_charge_in_r²SCAN_e": -0.22, "against": "the line of As in the perfect crystal", "shift_eV": {"r²SCAN": 0.64, "HSE06": 0.65, "PBEsol": 0.54}, "agreement_between_methods": "The three methods agree on the sign. They span 0.11 eV, or 18% of their mean size.", "parts_in_r²SCAN_eV": {"initial_state": 0.52, "screening": 0.12}, "alignment_and_images_included_in_r²SCAN_eV": -0.02, "reference_sites_in_r²SCAN": [{"neighbours": "4 Ga at 2.45 Å", "Bader_charge_e": -0.67}]}, {"line": "As 3d", "atom": "As6", "which": "of the As at and around the defect, the one with the largest negative initial-state shift, which is on or near a site of its own, 2.2 Å from the nearest part of the defect", "neighbours_in_r²SCAN": "1 Be at 2.23 Å and 3 Ga at 2.45 Å", "Bader_charge_in_r²SCAN_e": -0.98, "against": "the line of As in the perfect crystal", "shift_eV": {"r²SCAN": -0.15, "HSE06": -0.14, "PBEsol": -0.13}, "agreement_between_methods": "The three methods agree on the sign. They span 0.02 eV, or 14% of their mean size.", "parts_in_r²SCAN_eV": {"initial_state": -0.21, "screening": 0.06}, "alignment_and_images_included_in_r²SCAN_eV": -0.02, "reference_sites_in_r²SCAN": [{"neighbours": "4 Ga at 2.45 Å", "Bader_charge_e": -0.67}]}], "structure_in_r²SCAN": {"shape": "One Be lies 0.50 Å from a 4-fold site of Ga, with 1 H at 1.74 Å and 3 As at 2.22 to 2.23 Å. One H lies between the sites, with 1 As at 1.53 Å and 1 Be at 1.74 Å. Those two atoms are 1.74 Å apart.", "largest_force_eV_per_Å": 0.02, "triplet_above_the_closed_shell_at_this_structure_and_k_point_eV": 1.55, "nearest_and_most_shifted_atoms": {"columns": "atom, x, y and z (Å from the defect's middle), Bader charge (e), and initial-state shift (eV; As 3d, Be 1s and Ga 2p) from its own site in the perfect crystal, or for one of the defect's own atoms from its reference. The initial-state shifts of Ga are rough here, with the d shell frozen, which has moved them by up to 0.6 eV, or more than their size", "rows": ["Be1 -0.498 -0.509 -0.497 +1.55 +0.49", "H2 0.498 0.509 0.497 -0.35 –", "As3 1.386 1.380 1.386 -0.22 +0.52", "As4 -1.584 -1.587 1.118 -0.98 -0.21", "As5 1.117 -1.587 -1.583 -0.98 -0.21", "As6 -1.580 1.109 -1.580 -0.98 -0.21", "Ga7 2.688 2.683 -0.252 +0.66 +0.05", "Ga8 -0.253 2.683 2.688 +0.66 +0.05", "Ga9 2.686 -0.262 2.686 +0.66 +0.05", "Ga10 -3.043 -3.049 -0.204 +0.66 -0.06", "Ga11 -0.204 -3.049 -3.042 +0.66 -0.06", "Ga12 -3.042 -0.211 -3.042 +0.66 -0.06", "Ga13 -0.232 -3.031 2.571 +0.67 +0.02", "Ga14 2.570 -3.031 -0.232 +0.67 +0.02", "Ga15 -3.025 -0.235 2.571 +0.67 +0.01", "Ga16 2.570 -0.235 -3.024 +0.67 +0.01"]}, "references": {"Be_Ga(-1)": "One Be lies on a 4-fold site of Ga, with 4 As at 2.29 to 2.30 Å."}, "primitive_cell_Å": ["2.8340 -2.8341 0.0000", "-2.8340 0.0000 -2.8340", "2.8340 2.8341 0.0000"], "supercell_matrix": [[3, 6, 3], [3, 0, 3], [3, 0, -3]], "nearest_image_Å": 17}, "run_times": ["r²SCAN relaxation in VASP, with core levels and a triplet's single point, 2 runs (216 to 217 atoms): 1,097 to 1,933 s each on 16 vCPUs (AMD EPYC).", "r²SCAN relaxation of the perfect cell in VASP, with core levels (216 atoms): 655 s on 16 vCPUs (AMD EPYC).", "r²SCAN single point in VASP, and its Bader charges in critic2, 3 runs (216 to 217 atoms): 924 to 1,088 s each on 16 vCPUs (AMD EPYC, Intel Xeon).", "r²SCAN single points without a core hole and with each, in VASP, from a semilocal warm-up, 3 runs (216 to 217 atoms): 1,392 to 1,631 s each on 16 vCPUs (AMD EPYC).", "HSE06 single point without a core hole, in VASP, from a semilocal warm-up, 3 runs (216 to 217 atoms): 1,531 to 1,993 s each on 16 vCPUs (AMD EPYC, Intel Xeon).", "HSE06 single point with a core hole, in VASP, from a semilocal warm-up, 5 runs (216 to 217 atoms): 1,997 to 2,757 s each on 16 vCPUs (AMD EPYC, Intel Xeon).", "PBEsol single points without a core hole and with each, in VASP, from a semilocal warm-up, 3 runs (216 to 217 atoms): 564 to 1,905 s each on 16 vCPUs (AMD EPYC).", "PBEsol single point without a core hole, in VASP, from a semilocal warm-up (216 atoms): 140 s on 16 vCPUs (Intel Xeon)."]}